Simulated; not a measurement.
{"formula": "Y4Nb2In3C3", "space_group": "C2/c", "property": "Bader charges", "method": {"name": "r²SCAN, with Bader's analysis of the density", "program": "our DFT code", "known_error": "In our tests on over 100 crystals, our DFT code's and VASP's mean charges of an element differed by 0.01 e in the median, and by about 0.3 e at most, in perchlorates, where our DFT code's match a calculation with all the electrons."}, "notes": ["Sites are numbered by element in the order of the structure's list, and are given only where an element's atoms differ by 0.05 e or more.", "A Bader charge is not an oxidation state: in a salt it's usually smaller, and in an alloy it also counts how the atoms share the space.", "Our own script averages the atoms' charges, and gives any maximum of the density on a bond between two like atoms of a non-metal or metalloid to those atoms.", "Electrons between the atoms, as in an electride, count as an atom's unless the density has a maximum there."], "structure": {"cell": {"a": 10.422, "b": 6.048, "c": 15.54, "beta": 103.71}, "sites": [["Y", "8f", 0.1161, 0.0727, 0.0929], ["Y", "8f", 0.212, 0.09, 0.4071], ["Nb", "8f", 0.0642, 0.4115, 0.9302], ["In", "4e", 0, 0.8633, 0.25], ["In", "8f", 0.14, 0.443, 0.2463], ["C", "4c", 0.25, 0.25, 0], ["C", "8f", 0.0732, 0.2801, 0.4999]], "relaxed_in": "r²SCAN", "starting_structure": "a calculated one from the Open Quantum Materials Database"}, "values": {"mean_charges_e": {"Y": 1.65, "Nb": 1.24, "In": -0.97, "C": -2.06}, "charges_of_unlike_sites_e": {"C1": -2.1, "C2": -2.04}, "mean_basin_volumes_Å3": {"Y": 15.6, "Nb": 16.4, "In": 31.3, "C": 16.3}}, "ground_state": {"method": "r²SCAN", "program": "our DFT code", "energy_above_hull_meV_per_atom": 66, "magnetic_order": "none"}, "run_times": {"this_property": ["Our DFT code, r²SCAN single point with Bader charges (24 atoms, 192 k-points): 52 s on 16 vCPUs (Intel Xeon)."]}}